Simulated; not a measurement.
{"formula": "Sr2TaN3", "space_group": "C2/c", "property": "point defect", "of": {"defect": "Li on Sr's site", "site": ["Sr", "8f", 0.2445, 0.2013, 0.8594]}, "method": {"name": "r²SCAN supercell at one k-point, searched from several starting structures in PBEsol, corrected for its size, and set against HSE06's band edges", "program": "VASP 6.6.1, with our DFT code for the band edges and the permittivity, and pydefect 0.10.1 for the correction", "known_error": "Twenty-four acceptors' levels were 0.26 eV from measured ones on average, and mostly too deep; formation energies were 0.5 eV off for Schottky and Frenkel pairs, nearly all in halides, and a like calculation of neutral oxygen vacancies was 0.8 eV off."}, "notes": ["Charges from +1 to −1 were calculated, in a supercell of 72 atoms whose images lie 10.6 Å apart. There, at one mean-value k-point, away from Γ, VASP relaxed nine defect structures with PBEsol, and then, with r²SCAN, the best at each charge that the defect held. A relaxation stops, often at its first step in the second functional, once it is predicted to gain under 4 meV more in the first or 8 meV in the second, and that gain is counted. One that runs out of steps may have up to 50 meV left. The size correction (after Kumagai and Oba) uses a static permittivity of 12.4 to 15.8 by axis. Of two sites it is on the one that is lowest at a charge of −1, by 0.32 eV in PBEsol. Its other charges were started only there, and on another site its levels may differ.", "Only the nearest neighbours are listed, so longer bonds may be left out.", "The remaining notes are on the crystal's structure and ground state.", "The gap in r²SCAN is typically 20 to 30% too narrow, by our tests."], "caution": "Some of these results are doubtful; see the notes after them.", "structure": {"cell": {"a": 6.014, "b": 11.276, "c": 12.593, "beta": 92.23}, "sites": [["Sr", "8f", 0.2309, 0.116, 0.4234], ["Sr", "8f", 0.2445, 0.2013, 0.8594], ["Ta", "8f", 0.2347, 0.4982, 0.3364], ["N", "4e", 0, 0.5822, 0.25], ["N", "4e", 0, 0.9999, 0.25], ["N", "8f", 0.1714, 0.3373, 0.3745], ["N", "8f", 0.2117, 0.0934, 0.0411]], "relaxed_in": "r²SCAN", "starting_structure": "a measured one from the Crystallography Open Database"}, "values": {"stable_charges": null, "transition_levels": null, "formation_energy_with_fermi_level_at_valence_band_top_eV": null, "formation_energy_with_fermi_level_in_mid_gap_eV": null}, "ground_state": {"method": "r²SCAN", "program": "our DFT code", "energy_above_hull_meV_per_atom": 0, "magnetic_order": "none"}, "notes_on_the_results": {"notes": ["The band edges are HSE06's, by our DFT code, 3.5 eV apart. Aligned by the mean electrostatic potential, HSE06's valence-band top lies 0.46 eV below r²SCAN's, and its conduction-band bottom 0.17 eV above r²SCAN's, whose gap is 2.88 eV with the supercell's settings. These values leave out spin–orbit coupling, which hardly changes the ground state's gap. Unless it is said below, a deep level stays put while those edges move, so its depth changes by that edge's shift.", "The defect's levels aren't settled, since at a charge of +1 the whole cell rearranged. Started from the same rearrangement, the perfect supercell gains nothing that matters in PBEsol, so the rearrangement is the defect's own, and reaches too far for this cell.", "The study goes on without counting those runs of the defect, so none of the numbers below is settled. That leaves no calculated state at a charge of +1, though one there may be stable. It may lie far lower, so any formation energy below may be far too high, and any charge beyond those that were calculated is a guess. As the Fermi level rises through the gap, the defect's charge goes from 0 to −1. (0/−1) lies 0.60 eV above the valence-band top and 2.91 eV below the conduction-band bottom: its hole traps itself on a single N (one with 3 Sr and 1 Ta neighbours). That comes from the closed shell's own orbital, counted from the band edge, which avoids the self-interaction that spreads such a carrier. This level moves with that edge, so HSE06's shift is no part of its depth.", "At a charge of −1, it has 3 N at 2.08 to 2.45 Å, where Sr had 6 N at 2.60 to 3.14 Å (of which 3 N are now 3.74 to 3.90 Å away), and lies 0.9 Å off the site. At a charge of 0 the defect has the trapped hole. 50% of its orbital is on one N, with 20% on another N nearby. The first N's bond to Ta, of 1.91 Å, lengthens by 0.04 Å, and its 3 bonds to Sr, of 2.53 to 2.58 Å, lengthen by 0.06 Å.", "Formation energy, not settled: 1.22 eV with the Fermi level in mid-gap (2.38 eV at the valence-band top and −0.54 eV at the conduction-band bottom), under the conditions of growth that favour the defect most, with chemical potentials, counted from the elements at 0 K, of −0.76 eV for Li and −1.38 eV for Sr, in equilibrium with N₂ gas at 1000 K and 1 bar, solid Li₄TaN₃ from the Materials Project and solid LiTaN₂ from the Materials Project. Where the energy is below zero, the defect would form until it had moved the Fermi level.", "At a charge of 0 the defect can capture an electron from the conduction-band bottom, which frees 2.91 eV. Its luminescence isn't settled, since its levels aren't, so these numbers are only for information. The atoms then move, by 2.4 amu^½ Å in mass-weighted distance, and give 0.42 eV to phonons, so the emission peaks at 2.49 eV. Of that relaxation, 0.18 eV is the correction for the cell's size, mostly for the ions' polarisation beyond it. The motion and its forces are only those within the cell. By the forces that set off that motion, the phonons' mean energy is 57 meV, and so the Huang–Rhys factor is 7.4. That makes the band 0.37 eV wide at half its height in the cold, and 0.41 eV at 300 K. The two states' parabolas cross 3.7 eV up, which is the classical barrier to capture without light. Any error in HSE06's gap passes into these energies.", "At a charge of +1 at least one starting structure didn't settle, or rearranged the whole cell, and is left out.", "These further numbers aren't settled. A state at a charge of +1 isn't counted, since the whole cell rearranged. If it is counted, then by r²SCAN's own states, at +1, 0 and −1, without the trapped one, (+1/−1) lies 0.19 eV above the valence-band top.", "The remaining notes are on the crystal's structure and ground state.", "An estimate puts this formula's other structure higher. It rests on a stored DFT result in our DFT code's r²SCAN+rVV10, shifted by a fit to the scale of our DFT code's r²SCAN. Only the shift depends on a structure that a learned potential relaxed."]}, "run_times": {"this_property": ["Our DFT code, r²SCAN single point (24 atoms, 24 k-points): 18 s on 4 vCPUs (AMD EPYC).", "Our DFT code, HSE06 single point with band energies (24 atoms, 24 k-points, bands at 6 k-points): 3.8 min on 16 vCPUs (AMD EPYC).", "Our DFT code, r²SCAN single point with band energies (24 atoms, 50 k-points, bands at 4 k-points): 10 s on 16 vCPUs (AMD EPYC).", "Our DFT code, r²SCAN DFPT Γ-point phonons, permittivity and Born charges with their ground state (24 atoms, 40 k-points, further k-points of its own for the field's response): 67 s on 16 vCPUs (AMD EPYC).", "pydefect, finite-size charge corrections, 17 runs: 2 to 6 s each on 4 vCPUs, summing to 45 s.", "Its runs, timed or not, include those on the perfect crystal, and any on an element, but not those behind its hull of competing phases."]}}